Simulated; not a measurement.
{"formula": "Sc2Pt2In3Ge", "space_group": "Cm", "property": "plasma frequency and Fermi velocity", "method": {"name": "r²SCAN", "program": "The DFT code and BoltzTraP2 26.3.1", "known_error": "In our tests on 28 metals, its plasma frequencies missed the measured ones by 13% in the median and were mostly too high, most of all in the magnets Fe and FeSn, at 1.7 and 2.6 times the measured."}, "notes": ["BoltzTraP2 interpolated the bands from 1022 irreducible k-points. The sums over the Fermi surface are at 300 K, without spin–orbit coupling. The plasma frequency is Drude's, unscreened. All electrons are taken to have one mean free path λ, which isn't calculated. Correlations that make electrons heavier are left out."], "values": {"plasma_frequency_eV": 3.33, "rms_fermi_velocity_1e5_m_per_s": 5.91, "resistivity_times_mean_free_path_1e-16_ohm_m2": 27.2, "lowest_plasma_frequency_eV": 2.92, "highest_plasma_frequency_eV": 3.86, "resistivity_times_mean_free_path_along_best_axis_1e-16_ohm_m2": 21.3, "resistivity_times_mean_free_path_along_worst_axis_1e-16_ohm_m2": 33.3}, "structure": {"cell": {"a": 10.158, "b": 4.31, "c": 7.192, "beta": 91.83}, "sites": [["Sc", "2a", 0, 0, 0], ["Sc", "2a", 0.1601, 0, 0.5395], ["Pt", "2a", 0.2774, 0, 0.9789], ["Pt", "2a", 0.8683, 0, 0.5213], ["In", "2a", 0.4363, 0, 0.2979], ["In", "2a", 0.4615, 0, 0.7118], ["In", "2a", 0.7094, 0, 0.2094], ["Ge", "2a", 0.7225, 0, 0.802]], "relaxed_in": "r²SCAN", "starting_structure": "a calculated one from the Open Quantum Materials Database"}, "ground_state": {"method": "r²SCAN", "program": "dft", "energy_above_hull_meV_per_atom": 84, "magnetic_order": "none"}, "notes_on_the_results": {"notes": ["The plasma frequency is 3.86 eV along b, 3.15 along a and 2.92 normal to the ab plane, with a root mean square of 3.33. On their own k-mesh, these sums have 0.24 states per eV and atom at the Fermi level.", "The resistivity times λ is 21.3 × 10⁻¹⁶ Ω m² along b, 29.9 at 3° from a and 33.3 at 3° from the normal to the ab plane, with a harmonic mean of 27.2."]}, "run_times": {"this_property": ["r²SCAN single point with band energies, 5 runs (8 atoms, 288 k-points): from 14 s (bands at 148 k-points) to 28 s (bands at 1,022 k-points) on 16 vCPUs (AMD EPYC), summing to 1.7 min.", "BoltzTraP2, band interpolation and Boltzmann transport, 3 runs (8 atoms, 5 bands): from 4 s (368 irreducible k-points) to 9 s (1,022 irreducible k-points) on 4 vCPUs (AMD EPYC), summing to 19 s.", "Together these used 29 vCPU-minutes."]}}